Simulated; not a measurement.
{"formula": "Sc5CoPt2In2", "space_group": "P4/mbm", "property": "magnetic ground state among collinear orders", "method": {"name": "r²SCAN", "program": "dft", "known_error": "On metals of V to Ni other than oxides and halides in our tests, it told rightly whether a magnet has a net moment or is an antiferromagnet in 82 of 96, made strong magnets' net moments 14% too large on average, and gave moments to 13 of 22 that have no magnetic order. Its competing phases and elements may have used any of our builds. Put on one zero, their energies agreed within 0.13 meV per atom in nine of ten, but about one magnetic run in fifty ended in another state."}, "notes": ["The moments are spins alone, and a site's is that within a sphere whose radius is about 0.4 of its atom's shortest bond.", "A label such as Sc2 counts that element's sites, in the structure's order.", "The values with spin–orbit coupling rest on a further run, with no atom moved and the spins started along c. All the others leave it out.", "r²SCAN puts the magnetic metals Cr, Fe and Co too low in energy beside many of their compounds, so one that has been made can seem unstable, most of all where that element is among its competing phases.", "Plain r²SCAN's moments in the antiferromagnetic metals that we tested were about right where the measured ones are large, but 1 to 2 μB too high where those are about 2 μB or less. Plain r²SCAN also gives moments, small or large, to many metals that have no magnetic order."], "caution": "Some of these results are doubtful; see the notes after them.", "structure": {"cell": {"a": 11.135, "c": 3.253}, "sites": [["Sc", "2c", 0, 0.5, 0.5], ["Sc", "8j", 0.0638, 0.1877, 0.5], ["Co", "2a", 0, 0, 0], ["Pt", "4g", 0.3656, 0.8656, 0], ["In", "4g", 0.1746, 0.6746, 0]], "relaxed_in": "r²SCAN", "starting_structure": "a calculated one from the Alexandria database"}, "values": {"magnetic_order": "antiferromagnetic", "kind_of_order_is_decided_in_this_method": false, "net_moment_μB_per_formula_unit": 0.0, "site_moments_μB": {"Sc2": [0.16, -0.16], "Co": [1.26, -1.26]}, "with_spin_orbit": {"sizes_of_spin_moments_μB": {"Sc": {"from": 0.0, "to": 0.15}, "Co": 1.23}}, "without_it_on_the_same_k_points": {"sizes_of_spin_moments_μB": {"Sc": {"from": 0.0, "to": 0.16}, "Co": 1.23}}, "list_of_orders": [{"order": "the ground state's order (spins opposed in none of the Co–Co pairs at 3.25 Å and all at 7.87 Å)", "energy_meV_per_magnetic_atom": -1.5}, {"order": "parallel spins on Co", "energy_meV_per_magnetic_atom": 0}, {"order": "spins opposed in none of the Co–Co pairs at 3.25 Å and half at 7.87 Å", "energy_meV_per_magnetic_atom": 6.6}, {"order": "spins opposed in all of the Co–Co pairs at 3.25 Å and none at 7.87 Å", "energy_meV_per_magnetic_atom": 91}]}, "ground_state": {"method": "r²SCAN", "program": "dft", "energy_above_hull_meV_per_atom": 127}, "notes_on_the_results": {"notes": ["By their coarse meshes of k-points, the list's energies can be several meV off.", "The magnetic order is undecided, since the lowest states are too close to rank with confidence. The values are for one of them. Spins are parallel out to 6.51 Å, and opposed in all of the Co–Co pairs at 7.87 Å and in all at 8.52 Å. The spins form alternating (100) layers, 5.6 Å apart.", "This is the lowest state found from eight collinear starts. The list's distances and energies, per Co, are from rougher runs with fewer k-points, on the structure relaxed from parallel spins. With the full k-points, and relaxed only where that promised a gain, this state lies 3.2 meV per Co below the state whose large Co spins are parallel. Relaxing this order promised next to no gain, so its structure is the one to which the parallel start relaxed. The list leaves out further states, from +93 up."]}}